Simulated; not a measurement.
{"formula": "BaPtRhO6", "space_group": "P312", "property": "refractive index and optical absorption", "method": {"name": "r²SCAN by independent particles, moved to HSE06's gap, without excitons, local fields, phonons or spin–orbit coupling", "program": "dft"}, "notes": ["The remaining notes are on the crystal's structure and ground state.", "The ground state's two gaps alone don't show whether spin–orbit coupling has inverted the bands.", "The magnetic orders were compared without spin–orbit coupling, which is strong on Rh, and can change which is lowest.", "r²SCAN can choose the wrong magnetic order, or give one to a crystal that really has none."], "caution": "Some of these results are doubtful; see the notes after them.", "structure": {"cell": {"a": 5.234, "c": 5.748}, "sites": [["Ba", "1a", 0, 0, 0], ["Pt", "1d", "1/3", "2/3", 0.5], ["Rh", "1f", "2/3", "1/3", 0.5], ["O", "6l", 0.3768, 0.004, 0.3139]], "relaxed_in": "r²SCAN", "starting_structure": "a calculated one from the Alexandria database"}, "values": {"refractive_index_at_589_nm": null, "onset_of_direct_absorption_at_1_per_μm_eV": null}, "ground_state": {"method": "r²SCAN", "program": "dft", "energy_above_hull_meV_per_atom": 53, "magnetic_order": "antiferromagnetic", "kind_of_order_is_decided_in_this_method": false}, "notes_on_the_results": {"notes": ["The unshifted direct gap is under 0.15 eV. The dipoles grow as one over that gap, and a shift doesn't shrink them, so the absorption near the edge can be far too high. So none of the figures in these notes is given as a value.", "Optical spectrum by independent particles, in the DFT code with r²SCAN, without excitons, local fields, phonons or spin–orbit coupling. Every transition is moved up by 0.47 eV, which makes the least direct gap 0.62 eV, as in HSE06. The band gap in HSE06 is 0.49 eV, and without phonons nothing is absorbed between the two.", "The transition across r²SCAN's least direct gap is weak: its Kane energy 2|p|²/m is 0.01 eV, as a mean over polarisations (0.02 across c and 0.00 along c). No transition at that point up to 3.0 eV higher has a mean Kane energy of 1 eV. But absorption is strong just above that gap, from transitions at other k-points, so this one doesn't describe the edge, which is given no Kane energy.", "Averaged over polarisations, absorption reaches 1 per μm (10⁴ cm⁻¹) at 0.62 eV, which is 0.13 eV above the band gap of 0.49 eV, and 10 per μm at 0.64 eV. At 589 nm (2.10 eV) it is 13 per μm.", "The polarisations' onsets lie close together: their spread, from where one reaches 1 per μm to where all do, is 0.01 eV.", "Up to 8 eV, the mean ε₂ has peaks of 23 at 1.2 eV, 3.3 at 3.2 eV and 11 at 6.3 eV.", "With the ions held, the mean permittivity is 14.21 in the static limit, for a long-wave index of 3.77 and a birefringence of 1.433. At 589 nm the mean refractive index is 2.15 (1.91 across c and 2.55 along c), with a birefringence of 0.643. That photon's energy lies above the direct gap, so the index there is the real part of a complex one, and can change fast with the wavelength. The mean index rises by 1.3545 from 656 to 486 nm, for an Abbe number of 0.8, which doesn't count, since the crystal absorbs at or near those wavelengths.", "Sunlight (AM1.5G) offers 66.8 mA/cm² above the band gap of 0.49 eV, of which a film 500 nm thick on a mirror, with no reflection at its front, absorbs 61.0 by direct transitions. With only the radiative loss of a perfect absorber with that gap, the film's efficiency would be 13.0%.", "The shift exceeds the gap that it corrects, so the strength of the absorption near the edge is uncertain. In a magnet one shift for all transitions is crude, and those within an ion's own shell, which colour many such crystals, are missing. If p, d or f levels of Pt form a band edge, spin–orbit coupling mixes them, which can brighten a weak or forbidden transition, though not one that parity forbids.", "HSE06 can hold up moments and open a false gap in a compound of a 4d or 5d metal that is really a metal, as many ruthenates and molybdates are.", "The remaining notes are on the crystal's structure and ground state.", "The magnetic order is undecided, since the lowest states are too close to rank with confidence.", "The Rh ions lie on a symmetry axis and, by a rough count from the net moment, may have their d level partly filled, and no run started from a Jahn–Teller distortion that alternates from ion to ion. So r²SCAN could have missed a gap that needs such a distortion, or an order of the orbitals or charges.", "Without a U, the gap in r²SCAN of a compound with moments on an open d shell can be several times too narrow."], "on_the_method": {"known_error": "Our tests don't cover a spectrum that fails its checks."}}, "run_times": {"this_property": ["HSE06 single point with band energies, 2 runs (18 atoms, 32 k-points, spin-polarised): 90 s (bands at 3 k-points) and 3.3 min (bands at 20 k-points) on 16 vCPUs (AMD EPYC).", "PBEsol+U single point, 7 runs (18 atoms, 12 k-points, spin-polarised): 11 to 15 s each on 4 vCPUs (AMD EPYC), summing to 87 s.", "PBEsol+U search for the lowest filling of the orbitals (18 atoms, 12 k-points, spin-polarised, light settings): 37 s on 4 vCPUs (AMD EPYC).", "HSE06 single point with band energies (18 atoms, 32 k-points, bands at 3 k-points, spin-polarised): 2.4 min on 16 vCPUs (AMD EPYC).", "r²SCAN single point with independent-particle optics, 2 runs (18 atoms, 500 k-points, spin-polarised): 51 s (1 k-point for the optics, 52 empty bands) and 25 min (88 empty bands) on 16 vCPUs (AMD EPYC).", "Together these used 9.0 vCPU-hours."]}}